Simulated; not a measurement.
{"formula": "Y3AuZn2", "space_group": "P4/mmm", "property": "plasma frequency and Fermi velocity", "method": {"name": "r²SCAN", "program": "The DFT code and BoltzTraP2 26.3.1", "known_error": "In our tests on 28 metals, its plasma frequencies missed the measured ones by 13% in the median and were mostly too high, most of all in the magnets Fe and FeSn, at 1.7 and 2.6 times the measured."}, "notes": ["BoltzTraP2 interpolated the bands from 945 irreducible k-points. The sums over the Fermi surface are at 300 K, without spin–orbit coupling. The plasma frequency is Drude's, unscreened. All electrons are taken to have one mean free path λ, which isn't calculated. Correlations that make electrons heavier are left out."], "structure": {"cell": {"a": 3.577, "c": 10.662}, "sites": [["Y", "1a", 0, 0, 0], ["Y", "2g", 0, 0, 0.3327], ["Au", "1d", 0.5, 0.5, 0.5], ["Zn", "2h", 0.5, 0.5, 0.1616]], "relaxed_in": "r²SCAN", "starting_structure": "a calculated one from the Alexandria database"}, "values": {"plasma_frequency_eV": 3.81, "rms_fermi_velocity_1e5_m_per_s": 4.26, "resistivity_times_mean_free_path_1e-16_ohm_m2": 15.2, "lowest_plasma_frequency_eV": 3.31, "highest_plasma_frequency_eV": 4.04, "resistivity_times_mean_free_path_along_best_axis_1e-16_ohm_m2": 13.8, "resistivity_times_mean_free_path_along_worst_axis_1e-16_ohm_m2": 19.2}, "ground_state": {"method": "r²SCAN", "program": "dft", "energy_above_hull_meV_per_atom": 11, "magnetic_order": "none"}, "notes_on_the_results": {"notes": ["The plasma frequency is 4.04 eV in the ab plane and 3.31 along c, with a root mean square of 3.81. On their own k-mesh, these sums have 0.70 states per eV and atom at the Fermi level.", "The resistivity times λ is 13.8 × 10⁻¹⁶ Ω m² in the ab plane and 19.2 along c, with a harmonic mean of 15.2."]}, "run_times": {"this_property": ["r²SCAN single point with band energies, 2 runs (6 atoms, 324 k-points): 10 s (bands at 60 k-points) and 12 s (bands at 164 k-points) on 4 vCPUs (AMD EPYC).", "r²SCAN single point with band energies, 5 runs (6 atoms, 324 k-points): from 7 s (bands at 320 k-points) to 14 s (bands at 945 k-points) on 16 vCPUs (AMD EPYC), summing to 49 s.", "BoltzTraP2, band interpolation and Boltzmann transport, 4 runs (6 atoms, 6 bands): from 5 s (60 irreducible k-points) to 10 s (945 irreducible k-points) on 4 vCPUs (Intel Xeon), summing to 27 s.", "Together these used 16 vCPU-minutes."]}}